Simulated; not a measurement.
{"material": "amorphous Sb₂₄Te₇₆", "family": "infrared chalcogenide glasses", "design": {"base": "Te", "second": "Sb", "second_percent": 24, "third": null, "third_percent": 0, "fourth": null, "fourth_percent": 0}, "nominal_atomic_percent": {"Sb": 24.0, "Te": 76.0}, "method": "A learned potential (a NEP) made 4 melts of about 100 atoms at 1400 K. The DFT code then cooled them on r²SCAN+rVV10's own forces, from 1200 to 300 K at 14 K/ps under 0.3 GPa, at Γ, with large-core PAW datasets, a cutoff of 300 eV, a smearing of 0.15 eV, steps of 12 fs and a loose convergence of the electrons. It then relaxed the atoms and the volume at 0 K, with its usual datasets. The load was chosen to bring six trial glasses near their measured densities when a learned potential cooled them. So fast a quench leaves more disorder than a real glass has, and the composition may really crystallise or unmix. The DFT code calculated the cells in r²SCAN+rVV10 at Γ, without spin. A cell counts as relaxed if no force is over 0.15 eV/Å. A learned potential proposes how the ions follow a strain or a field, and directions in which it slides are pinned. That can leave one cell's modulus a fifth too high. The moduli are Voigt's averages, an upper bound. Neighbours are counted within 0.4 Å of the sum of their covalent radii but not across four-membered rings, and their means are over the atoms. The mean bond length averages each kind of bond's median. The formation energy is from the elements' crystals, in the same build and at the same cutoff but on their own k-meshes, with no correction. The electrons' responses are plain r²SCAN's. ε∞ and the Born charges are by perturbation theory, on a shifted 2×2×2 mesh. The spectrum is the DFT code's, of independent electrons on a 2×2×2 mesh, with the empty bands raised by HSE06's shift. Tauc's line is fitted where α is 100,000 to 400,000 per cm. The index is at 1550 nm, from that spectrum alone. The index leaves out the defects' absorption, below the Tauc gap or under 0.25 eV in r²SCAN. From that cut up to the foot of the range of Tauc's fit, or to 0.2 eV above the cut if that is higher, ε₂ is capped by a curve of Tauc's form, (1 − cut/E)², which is scaled to meet the spectrum there, so that ε₂ falls to zero with no step. That shape is a choice. The index's standard error holds the cut and the cap still. A nearly gapless cell's index can be a fifth from the others'. In plain r²SCAN the mean gap of the cells is 0.68 eV at Γ, but 0.44 eV on the spectrum's mesh, so a gap at Γ can overstate a cell's band gap.", "check_against_measurements": "None of these values has been checked against measurements.", "density_g_per_cm3": {"mean": 5.719, "standard_error": 0.014, "cells": 4}, "youngs_modulus_gpa": null, "refractive_index": {"mean": 4.575, "standard_error": 0.038, "cells": 4}, "static_dielectric_constant": {"mean": 35.903, "standard_error": 0.867, "cells": 4}, "tauc_gap_ev": {"mean": 0.746, "standard_error": 0.016, "cells": 4}, "mean_coordination": {"mean": 2.395, "standard_error": 0.026, "cells": 4}, "mean_bond_length_angstrom": {"mean": 2.847, "standard_error": 0.01, "cells": 4}, "formation_energy_ev_per_atom": {"mean": 0.05, "standard_error": 0.004, "cells": 4}, "reuss_lower_bound_on_youngs_modulus_gpa": null, "neighbours": {"Sb": {"Sb": {"number": 0.083, "median_distance_angstrom": 2.923}, "Te": {"number": 3.052, "median_distance_angstrom": 2.863}}, "Te": {"Sb": {"number": 0.964, "median_distance_angstrom": 2.863}, "Te": {"number": 1.197, "median_distance_angstrom": 2.82}}}, "spectrum": {"note": "Near and below the gap it includes the defect states that so fast a quench leaves. There one cell's transition can dominate, and so coarse a mesh can exaggerate it.", "photon_energy_ev": [0.2, 0.7, 1.2, 1.7, 2.2, 2.7, 3.2, 3.7], "epsilon_2": [0.0, 0.771, 7.647, 16.637, 21.216, 20.767, 17.565, 13.608]}, "each_cells_hse06_gap_between_levels_at_gamma_ev": [0.975, 0.92, 1.075, 0.86], "hse06_shift_of_the_spectrum_ev": 0.303, "each_cells_refractive_index": [4.601, 4.614, 4.46, 4.625], "notes_on_the_results": {"why_null": "Values of youngs_modulus_gpa and reuss_lower_bound_on_youngs_modulus_gpa that aren't known to be sound are left out.", "remarks": ["HSE06's highest filled and lowest empty levels at Γ may be a defect's.", "HSE06's shift is how much further apart it puts the six levels on each side of the gap, on average, than r²SCAN does.", "Tauc's line is fitted to the cells' mean r²SCAN spectrum of independent electrons, raised by HSE06's shift, where α is 100,000 to 400,000 cm⁻¹.", "The cells that have a spectrum have a mean density of 5.719 g/cm³.", "These cells' mean spectrum absorbs at the index's wavelength (α is about 30,000 cm⁻¹, before any cap), so that figure is the real part.", "The index depends on the place and the shape of its cut. With a linear ramp from 0.2 eV below the cut to 0.2 eV above it, in place of the cap, it would be 4.711."]}, "run_times": ["melt and quench on a learned NEP in LAMMPS, and an anneal on PET-MAD-S 1.6, of which only 4 hot melts are used here, 6 runs (100 atoms): 1,044 to 1,622 s each on 4 vCPUs (AMD EPYC).", "r²SCAN+rVV10 dynamics in the DFT code, for one of a quench's four stages, 16 runs (100 atoms): 2,402 to 10,205 s each on 16 vCPUs (AMD EPYC, Intel Xeon).", "r²SCAN+rVV10 relaxation, 4 runs (100 atoms): 96 to 451 s each on 8 vCPUs (AMD EPYC, Intel Xeon).", "r²SCAN+rVV10 elastic constants in the DFT code, with the ions' moves proposed by the learned potential PET-MAD-S 1.6, 4 runs (100 atoms): 241 to 553 s each on 16 vCPUs (AMD EPYC, Intel Xeon).", "r²SCAN optical spectrum and HSE06 levels in the DFT code, 4 runs (100 atoms): 190 to 522 s each on 16 vCPUs (Intel Xeon).", "r²SCAN response to a field in the DFT code, 4 runs (100 atoms): 813 to 1,575 s each on 16 vCPUs (Intel Xeon).", "r²SCAN+rVV10 force constants in the DFT code, along moves proposed by the learned potential PET-MAD-S 1.6, 4 runs (100 atoms): 143 to 424 s each on 16 vCPUs (AMD EPYC, Intel Xeon)."]}